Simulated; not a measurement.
{"formula": "Zr2CuAs3", "space_group": "P-4m2", "property": "orbital make-up of the electronic states", "method": {"name": "r²SCAN, with Löwdin's projections of the states", "program": "our DFT code", "known_error": "In our tests on 61 crystals, our DFT code and VASP agreed within 0.05 eV on a centre and 1 point on a share nine times in ten, but another choice of orbitals often changes a share by 10 to 60% of itself, and typically moves a centre by 0.1 eV, or by 0.3 for an early metal's d and 0.7 for a metal's p."}, "notes": ["Our DFT code projects the states on free atoms' orbitals, made orthogonal by Löwdin's method, and our own script averages over energy, so counts and shares are approximate.", "A shell's centre is the mean energy of the middle 80% of its filled states, over all its element's atoms, and its marks are the means around their 10% and 90% points. Its count includes its share of the bonds, so a formally empty shell has one too.", "Energies are from the Fermi level, and states are counted down to −12 eV, or −17 for Zr 4d, As 4s and As 4p. A shell may have gaps between its marks, so its centre is a mean and needn't be a level. Weight in a distant band can pull a mark far out, and the centre too.", "Densities of states are of both spins, and are converged to about 5%, except beside narrow peaks and in dips. Those at the Fermi level are averaged over about 0.1 eV, so beside a steep edge they take in its tail.", "The rest of the states lies in shells that aren't named, such as most elements' outer s, or in no orbital, as between the atoms. Most metals' empty p shells aren't projected on, so their neighbours' counts and shares take in part of that weight."], "structure": {"cell": {"a": 3.704, "c": 8.074}, "sites": [["Zr", "2g", 0, 0.5, 0.274], ["Cu", "1a", 0, 0, 0], ["As", "1b", 0.5, 0.5, 0], ["As", "2g", 0, 0.5, 0.6308]], "relaxed_in": "r²SCAN", "starting_structure": "a calculated one from the Alexandria database"}, "values": {"filled_shells": {"Zr 4d": {"electrons_per_atom": 3.0, "centre_eV": -2.64, "lower_mark_eV": null, "upper_mark_eV": -0.6}, "Cu 3d": {"electrons_per_atom": 9.7, "centre_eV": -3.07, "lower_mark_eV": -4.0, "upper_mark_eV": -2.0}, "As 4s": {"electrons_per_atom": 1.6, "centre_eV": -10.89, "lower_mark_eV": -11.9, "upper_mark_eV": -7.9}, "As 4p": {"electrons_per_atom": 3.7, "centre_eV": -2.92, "lower_mark_eV": -5.1, "upper_mark_eV": -0.9}}, "states_at_the_fermi_level_per_eV_per_atom": 0.29, "mean_states_per_eV_per_atom_in_ranges_from_the_fermi_level": {"−1.5 to 0 eV": 0.54, "−0.3 to 0 eV": 0.34, "0 to 0.3 eV": 0.37, "0 to 1.5 eV": 0.39}, "shares_at_the_fermi_level_percent": {"Zr 4d": 45, "As 4p": 37, "Cu 3d": 8, "As 4s": 1, "the rest": 9}, "states_at_the_fermi_level_per_eV_per_atom_of_its_element": {"Zr 4d": 0.39, "Cu 3d": 0.14, "As 4s": 0.006, "As 4p": 0.22}}, "ground_state": {"method": "r²SCAN", "program": "our DFT code", "energy_above_hull_meV_per_atom": 111, "magnetic_order": "none"}, "notes_on_the_results": {"notes": ["Part of Zr 4d lies far down, among the s bands, which pull its lower mark down to −7.8 eV, so that isn't given as a value.", "Within 1.5 eV of the Fermi level the density of states, per eV and atom and averaged over about 0.1 eV, is highest (1.16) at −1.45 eV. Within 1.5 eV of the Fermi level it is lowest (0.29) at +1.30 eV."]}, "run_times": {"this_property": ["Our DFT code, r²SCAN single point with density of states (6 atoms, 500 k-points, 2,592-point k-mesh for the density of states): 2.0 min on 4 vCPUs (Intel Xeon)."]}}